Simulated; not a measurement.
{"formula": "La3Ga8Al3", "space_group": "Immm", "property": "Bader charges", "method": {"name": "r²SCAN, with Bader's analysis of the density", "program": "our DFT code", "known_error": "In our tests on over 100 crystals, our DFT code's and VASP's mean charges of an element differed by 0.01 e in the median, and by about 0.3 e at most, in perchlorates, where our DFT code's match a calculation with all the electrons."}, "notes": ["Sites are numbered by element in the order of the structure's list, and are given only where an element's atoms differ by 0.05 e or more.", "A Bader charge is not an oxidation state: in a salt it's usually smaller, and in an alloy it also counts how the atoms share the space.", "Our own script averages the atoms' charges, and gives any maximum of the density on a bond between two like atoms of a non-metal or metalloid to those atoms.", "Electrons between the atoms, as in an electride, count as an atom's unless the density has a maximum there."], "values": {"mean_charges_e": {"La": 1.32, "Ga": -0.63, "Al": 0.36}, "charges_of_unlike_sites_e": {"Al1": 0.17, "Al2": 0.45}, "mean_basin_volumes_Å3": {"La": 22.6, "Ga": 20.9, "Al": 16.6}}, "structure": {"cell": {"a": 4.348, "b": 9.934, "c": 13.181}, "sites": [["La", "2a", 0, 0, 0], ["La", "4i", 0, 0, 0.3153], ["Ga", "8l", 0, 0.2745, 0.1387], ["Ga", "8l", 0, 0.3683, 0.3351], ["Al", "2d", 0.5, 0, 0.5], ["Al", "4h", 0, 0.2175, 0.5]], "relaxed_in": "r²SCAN", "starting_structure": "a calculated one from the Alexandria database"}, "ground_state": {"method": "r²SCAN", "program": "our DFT code", "energy_above_hull_meV_per_atom": 44, "magnetic_order": "none"}, "run_times": {"this_property": ["Our DFT code, r²SCAN single point with Bader charges (14 atoms, 324 k-points): 16 s on 16 vCPUs (AMD EPYC)."]}}